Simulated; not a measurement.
{"formula": "RbMnF3", "space_group": "Pm-3m", "property": "effective masses", "method": {"name": "r²SCAN+U without spin–orbit coupling or phonons, as the bare bands' conductivity masses, averaged over each edge's carriers at 300 K", "program": "The DFT code and BoltzTraP2 26.3.1"}, "notes": ["The distance to the next band is the least at one k-point, among the states within 0.1 eV of the edge.", "The moments are held in their order, which a real crystal may have lost at 300 K. Another order, even of nearly the same energy, can halve or double a heavy mass.", "These masses can depend strongly on the U, and with the same U two codes differed by a quarter in one of our tests. Real carriers in such a crystal may hop as small polarons, which are left out.", "The remaining notes are on the crystal's structure and ground state.", "In our tests on five chlorides and bromides, the gap in r²SCAN with a U was up to 1.5 eV too narrow. We have tested no fluoride, whose gap may be several eV too narrow.", "r²SCAN+U can choose the wrong magnetic order, or give one to a crystal that really has none."], "caution": "Some of these results are doubtful; see the notes after them.", "structure": {"cell": {"a": 4.244}, "sites": [["Rb", "1a", 0, 0, 0], ["Mn", "1b", 0.5, 0.5, 0.5], ["F", "3c", 0, 0.5, 0.5]], "relaxed_in": "r²SCAN+U (U = 1.7 eV on Mn)", "starting_structure": "a calculated one from the Materials Project"}, "values": {"electron_mass_mₑ": 0.49, "electron_density_of_states_mass_mₑ": 0.48, "effective_density_of_conduction_states_at_300_K_per_cm3": 8.4e+18, "distance_to_the_next_conduction_band_of_its_spin_eV": 1.29, "hole_mass_mₑ": 12, "hole_density_of_states_mass_mₑ": 36, "effective_density_of_valence_states_at_300_K_per_cm3": 5.4e+21, "distance_to_the_next_valence_band_of_its_spin_eV": 0.0}, "ground_state": {"method": "r²SCAN+U", "program": "dft", "energy_above_hull_meV_per_atom": 0, "magnetic_order": "antiferromagnetic"}, "notes_on_the_results": {"notes": ["Two bands of one spin meet at the valence top.", "The magnetic cell is twice as large as the crystal's primitive cell. That folds the bands, so the next band can be the same one, brought from another wavevector."], "on_the_method": {"known_error": "We have no test on magnets or on bands as narrow as its holes', whose masses depend strongly on the functional and the U, and whose real carriers often hop as small polarons."}}, "run_times": {"this_property": ["r²SCAN+U single point with band energies, 2 runs (10 atoms, 6×6×6 k-mesh, spin-polarised): 4 s (bands at 1 k-point) and 11 s (bands at 20 k-points) on 4 vCPUs (AMD EPYC).", "r²SCAN+U single point with band energies, 4 runs (10 atoms, 6×6×6 k-mesh, spin-polarised): from 7 s (bands at 61 k-points) to 18 s (bands at 320 k-points) on 16 vCPUs (AMD EPYC), summing to 52 s.", "BoltzTraP2, band interpolation and Boltzmann transport (10 atoms, 6 bands, 164 irreducible k-points): 7 s on 4 vCPUs (AMD EPYC).", "Together these used 15 vCPU-minutes."]}}